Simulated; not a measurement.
{"material": "amorphous SiO₂/largely crystalline HfO₂ with an oxide layer of 50% Be and 50% V", "family": "dipole layers between amorphous silica and largely crystalline hafnia", "design": {"dopant": "V", "codopant": "Be", "share": 50}, "added_cations_1e14_per_cm2": {"Be": 3.63, "V": 3.63}, "method": "Learned potentials made this structure. NEP89 quenched the two films, and PET-MAD relaxed them, and then, with every mass set to 25 u, melted the middle of the stack at 5000 K, held it at 3200 K for 4.5 ps, cooled it to 1400 K in 9 ps and then to 100 K, and relaxed it. r²SCAN at 500 eV (PAW, Γ point, dipole correction) then relaxed it for up to 12 steps, towards 0.12 eV/Å. Atoms tagged 0 stayed where the potentials put them, and those tagged 2 moved as one body. The undoped stacks' and crystalline oxides' values were calculated beforehand in the DFT code, with the same PAW files. A threshold shift is the vacuum step of a blank, which is the same stack with a layer of HfO₂, less this stack's.", "check_against_measurements": "This method missed its check: for six elements, differences between mean shifts were 0.32 V off, where 0.25 was allowed and predicting no change gives 0.44. That supports a large change's direction, and not its size. The other quantities are unchecked. No measured shift was compared for Be. No measured shift was compared for V.", "limits": "There is no silicon channel, gate metal or fixed charge, and the layer was put at the interface by hand. The potentials have no explicit long-range electrostatics. PET-MAD's energies favour large dipoles more than r²SCAN's do, so it probably exaggerates differences between layers. The slab's free faces can set its gap. The melt's height is fixed by an assumed volume for each oxide, which the added thickness mostly repeats.", "note": "This is one small glass. Its step scatters from glass to glass by 0.6 to 1.2 V, depending on the layer, so only the mean of many is a prediction. A state's shares are as the DFT code divides it among the atoms, and another division would give other shares.", "zero_of_the_shifts": "The blank only adds HfO₂ to HfO₂, which should shift nothing, yet its vacuum step lies 0.26 ± 0.05 V from that of the stack with no layer, for an unknown cause. So the zero of these shifts is unsure by about that much, and those from the blank were mostly more negative than the measured ones.", "threshold_shift_of_all_cells_V": {"mean": 0.004, "standard_error": 0.084, "cells": 123, "mean_from_the_stack_with_no_layer": 0.261}, "r2SCAN": {"vacuum_step_hafnia_less_silica_eV": -1.784, "slab_gap_eV": 2.499, "highest_filled_state_shares": {"O": 0.95, "Si": 0.01, "Hf": 0.01, "Be": 0.01, "V": 0.02}, "lowest_empty_state_shares": {"O": 0.29, "Si": 0.02, "Hf": 0.01, "Be": 0.0, "V": 0.68}, "threshold_shift_V": 0.124, "largest_force_left_eV_per_angstrom": 0.119, "dopants": {"Be": {"effective_coordination_number": 2.92, "oxygen_bond_angstrom": 1.574, "share_of_its_oxygens_on_Si": 0.2, "share_of_its_oxygens_on_Hf": 0.6}, "V": {"effective_coordination_number": 3.77, "oxygen_bond_angstrom": 1.702, "share_of_its_oxygens_on_Si": 0.38, "share_of_its_oxygens_on_Hf": 0.38}}, "Si_O_Si_bridges": 43, "oxygens_on_one_Si": 10, "O_O_bonds": 0}, "structure_from_the_learned_potentials": {"cell_angstrom": [10.5, 10.5, 29.0], "elements": "O O O O O O Si O O O O Si O Si O O O O O O Si Si O O O Si O O Si Si O O Si O O O Si Si O O O Si O Si O Si O O O O O Si Si Si O O Si Si O Si O Si O Si O O O Si O O O Si O Hf Hf O O Hf O Hf Hf O O Hf O O Hf O O O O O Hf Hf Hf O O O O O O Hf O Hf O O O Hf O Hf O Hf Hf Hf O O Hf O O O O O O Hf O O O O O O O O Hf O O O Hf Hf O O Hf Hf O O O Be O O Be O Be V O O O V O O O V V O Be O O O", "tags": "0111001010010010101010111001010000101100101101000110011100100100110111011222112211222222211111112221222212221112211111212111122211211221212221111111111111111111111111", "positions_angstrom": [[5.513, 0.102, 5.629], [9.834, 0.62, 9.97], [10.463, 6.409, 12.208], [6.188, 6.994, 10.303], [1.048, 9.253, 6.393], [4.401, 6.578, 8.517], [4.33, 3.43, 9.779], [0.268, 1.223, 5.588], [5.152, 0.184, 12.446], [9.171, 1.807, 7.574], [7.974, 6.078, 5.46], [7.163, 10.077, 15.988], [6.774, 4.021, 6.438], [9.333, 6.546, 8.202], [7.318, 4.798, 11.326], [2.059, 8.61, 8.706], [9.838, 8.912, 11.398], [5.366, 3.629, 8.52], [9.353, 6.775, 9.819], [2.837, 3.448, 9.08], [5.071, 7.727, 9.435], [8.251, 4.642, 6.238], [4.341, 4.492, 11.027], [5.415, 6.147, 12.652], [7.846, 0.896, 15.44], [6.03, 10.327, 8.643], [4.247, 4.987, 6.475], [6.423, 0.156, 10.151], [10.263, 1.562, 8.727], [2.451, 8.776, 10.237], [8.074, 7.434, 7.647], [4.642, 2.486, 6.221], [9.298, 1.867, 5.954], [9.106, 3.44, 5.516], [0.117, 0.782, 12.468], [2.879, 0.58, 6.128], [5.736, 1.096, 11.272], [1.461, 6.136, 11.616], [4.71, 0.629, 8.103], [7.489, 8.835, 5.533], [6.075, 7.443, 16.753], [4.408, 0.924, 6.513], [1.871, 7.563, 11.067], [0.518, 2.359, 12.568], [7.22, 0.104, 7.59], [4.154, 5.059, 12.582], [5.75, 8.758, 8.406], [9.016, 5.047, 7.628], [2.831, 7.26, 6.572], [1.613, 2.718, 11.402], [1.696, 10.087, 10.796], [1.318, 0.357, 6.508], [1.547, 7.996, 7.299], [1.5, 3.566, 10.016], [2.629, 5.689, 12.632], [1.303, 5.12, 10.373], [7.268, 7.373, 6.214], [4.265, 6.544, 6.895], [7.975, 7.163, 12.118], [5.257, 3.793, 6.907], [1.049, 0.831, 8.045], [6.679, 6.302, 11.656], [5.643, 7.14, 6.253], [7.098, 10.354, 5.978], [4.659, 2.033, 10.54], [4.065, 8.641, 10.344], [0.276, 7.023, 7.582], [0.116, 10.317, 11.165], [0.432, 5.19, 15.116], [0.213, 3.034, 9.216], [8.124, 0.929, 5.316], [9.41, 7.342, 11.362], [2.239, 2.193, 19.759], [0.47, 1.917, 23.253], [0.471, 7.172, 23.251], [5.723, 3.07, 23.675], [0.77, 0.095, 17.831], [5.651, 3.563, 18.305], [9.224, 8.321, 23.676], [9.221, 9.757, 22.148], [0.517, 1.108, 19.479], [9.174, 9.924, 19.908], [2.215, 8.319, 23.678], [7.47, 7.173, 23.256], [7.47, 0.668, 21.667], [3.97, 0.667, 21.665], [2.221, 4.506, 22.155], [5.721, 8.321, 23.684], [9.221, 5.879, 23.625], [5.724, 4.78, 20.061], [5.78, 1.986, 19.713], [9.196, 7.257, 20.256], [5.345, 8.762, 18.239], [2.054, 9.126, 18.013], [7.395, 0.748, 19.408], [9.347, 4.74, 19.857], [7.474, 3.394, 21.86], [3.97, 5.919, 21.67], [0.474, 5.91, 21.672], [6.99, 10.061, 17.658], [0.472, 3.384, 21.862], [3.97, 7.17, 23.256], [5.718, 0.63, 23.622], [2.219, 9.754, 22.146], [8.023, 8.779, 15.532], [0.47, 8.634, 21.853], [2.223, 5.877, 23.626], [5.722, 4.51, 22.15], [3.536, 7.786, 18.749], [3.902, 0.984, 19.525], [8.156, 5.932, 15.437], [5.72, 9.758, 22.152], [9.224, 4.508, 22.154], [7.563, 6.183, 19.593], [5.878, 7.287, 19.547], [7.313, 2.27, 17.704], [2.348, 3.647, 18.09], [5.709, 9.941, 19.936], [2.218, 3.066, 23.683], [5.511, 3.737, 16.236], [3.971, 3.392, 21.865], [8.979, 3.607, 16.125], [2.192, 5.081, 19.947], [4.112, 6.12, 19.633], [3.951, 2.391, 18.021], [9.219, 0.627, 23.62], [3.971, 8.641, 21.867], [0.47, 0.66, 21.668], [8.32, 7.361, 18.02], [9.059, 1.936, 19.564], [7.469, 5.92, 21.672], [0.463, 2.838, 18.123], [7.143, 2.745, 15.57], [9.221, 3.069, 23.68], [5.719, 5.879, 23.624], [3.888, 10.164, 17.922], [7.471, 1.924, 23.249], [0.36, 6.16, 19.639], [7.47, 8.641, 21.865], [2.219, 0.625, 23.618], [3.97, 1.92, 23.251], [9.022, 3.44, 18.176], [2.218, 10.094, 19.977], [2.139, 7.679, 16.432], [3.258, 0.451, 14.519], [9.623, 8.512, 19.432], [2.618, 3.8, 16.009], [7.416, 4.782, 18.156], [9.358, 4.906, 15.386], [0.586, 8.032, 18.929], [4.135, 3.821, 15.352], [7.742, 7.273, 16.389], [4.244, 4.138, 13.853], [0.816, 5.462, 17.753], [9.615, 3.15, 12.038], [4.815, 0.414, 14.22], [4.034, 4.93, 18.101], [5.638, 9.846, 15.434], [5.528, 1.902, 14.517], [7.926, 3.424, 12.195], [0.883, 6.52, 16.292], [10.083, 7.429, 16.253], [1.426, 3.882, 14.987], [0.952, 2.874, 13.978], [6.998, 2.034, 11.787], [7.675, 3.713, 13.797]]}, "structure_after_r2SCAN": {"cell_angstrom": [10.5, 10.5, 29.0], "elements": "O O O O O O Si O O O O Si O Si O O O O O O Si Si O O O Si O O Si Si O O Si O O O Si Si O O O Si O Si O Si O O O O O Si Si Si O O Si Si O Si O Si O Si O O O Si O O O Si O Hf Hf O O Hf O Hf Hf O O Hf O O Hf O O O O O Hf Hf Hf O O O O O O Hf O Hf O O O Hf O Hf O Hf Hf Hf O O Hf O O O O O O Hf O O O O O O O O Hf O O O Hf Hf O O Hf Hf O O O Be O O Be O Be V O O O V O O O V V O Be O O O", "tags": "0111001010010010101010111001010000101100101101000110011100100100110111011222112211222222211111112221222212221112211111212111122211211221212221111111111111111111111111", "positions_angstrom": [[5.513, 0.102, 5.629], [9.836, 0.612, 9.964], [10.473, 6.404, 12.21], [6.196, 6.993, 10.294], [1.048, 9.253, 6.393], [4.401, 6.578, 8.517], [4.328, 3.432, 9.771], [0.268, 1.223, 5.588], [5.127, 0.178, 12.416], [9.171, 1.807, 7.574], [7.974, 6.078, 5.46], [7.202, 10.049, 15.914], [6.774, 4.021, 6.438], [9.333, 6.546, 8.202], [7.334, 4.796, 11.292], [2.059, 8.61, 8.706], [9.836, 8.897, 11.383], [5.366, 3.629, 8.52], [9.356, 6.756, 9.819], [2.837, 3.448, 9.08], [5.073, 7.725, 9.432], [8.251, 4.642, 6.238], [4.347, 4.503, 11.007], [5.428, 6.141, 12.64], [7.887, 0.873, 15.372], [6.03, 10.327, 8.643], [4.247, 4.987, 6.475], [6.428, 0.161, 10.146], [10.263, 1.562, 8.727], [2.453, 8.766, 10.237], [8.074, 7.434, 7.647], [4.642, 2.486, 6.221], [9.298, 1.867, 5.954], [9.106, 3.44, 5.516], [0.104, 0.76, 12.465], [2.879, 0.58, 6.128], [5.734, 1.099, 11.261], [1.47, 6.125, 11.621], [4.71, 0.629, 8.103], [7.489, 8.835, 5.533], [6.109, 7.414, 16.668], [4.408, 0.924, 6.513], [1.877, 7.542, 11.05], [0.521, 2.331, 12.54], [7.22, 0.104, 7.59], [4.169, 5.053, 12.563], [5.75, 8.758, 8.406], [9.016, 5.047, 7.628], [2.831, 7.26, 6.572], [1.619, 2.672, 11.378], [1.695, 10.071, 10.806], [1.318, 0.357, 6.508], [1.547, 7.996, 7.299], [1.5, 3.55, 10.011], [2.645, 5.687, 12.636], [1.303, 5.094, 10.396], [7.268, 7.373, 6.214], [4.265, 6.544, 6.895], [7.982, 7.154, 12.114], [5.257, 3.793, 6.907], [1.049, 0.831, 8.045], [6.689, 6.298, 11.643], [5.643, 7.14, 6.253], [7.098, 10.354, 5.978], [4.654, 2.039, 10.539], [4.067, 8.632, 10.346], [0.276, 7.023, 7.582], [0.113, 10.302, 11.157], [0.464, 5.173, 15.059], [0.21, 3.036, 9.21], [8.124, 0.929, 5.316], [9.418, 7.327, 11.357], [2.28, 2.156, 19.698], [0.505, 1.888, 23.18], [0.506, 7.143, 23.178], [5.758, 3.041, 23.602], [0.812, 0.074, 17.762], [5.684, 3.528, 18.248], [9.259, 8.293, 23.603], [9.256, 9.728, 22.074], [0.553, 1.078, 19.41], [9.217, 9.884, 19.838], [2.25, 8.291, 23.604], [7.505, 7.144, 23.183], [7.505, 0.639, 21.594], [4.005, 0.639, 21.592], [2.256, 4.477, 22.082], [5.756, 8.292, 23.611], [9.256, 5.85, 23.552], [5.754, 4.75, 19.991], [5.819, 1.946, 19.65], [9.234, 7.22, 20.197], [5.373, 8.727, 18.166], [2.084, 9.098, 17.937], [7.427, 0.714, 19.326], [9.386, 4.713, 19.778], [7.509, 3.365, 21.787], [4.005, 5.89, 21.596], [0.509, 5.882, 21.599], [7.021, 10.033, 17.582], [0.507, 3.356, 21.789], [4.005, 7.141, 23.183], [5.753, 0.601, 23.548], [2.254, 9.726, 22.073], [8.073, 8.754, 15.471], [0.505, 8.606, 21.78], [2.258, 5.849, 23.553], [5.757, 4.482, 22.077], [3.564, 7.757, 18.687], [3.939, 0.94, 19.452], [8.2, 5.911, 15.353], [5.755, 9.729, 22.079], [9.259, 4.479, 22.08], [7.6, 6.156, 19.518], [5.908, 7.244, 19.453], [7.343, 2.241, 17.635], [2.388, 3.61, 18.033], [5.737, 9.904, 19.86], [2.254, 3.038, 23.61], [5.543, 3.717, 16.184], [4.006, 3.364, 21.792], [9.019, 3.592, 16.071], [2.228, 5.039, 19.886], [4.141, 6.089, 19.559], [3.989, 2.351, 17.959], [9.254, 0.598, 23.547], [4.006, 8.612, 21.794], [0.505, 0.632, 21.595], [8.337, 7.332, 17.953], [9.085, 1.899, 19.495], [7.504, 5.891, 21.599], [0.501, 2.81, 18.079], [7.177, 2.717, 15.517], [9.256, 3.04, 23.607], [5.754, 5.85, 23.551], [3.919, 10.128, 17.844], [7.506, 1.895, 23.176], [0.4, 6.127, 19.57], [7.505, 8.613, 21.792], [2.254, 0.596, 23.545], [4.004, 1.891, 23.178], [9.059, 3.408, 18.113], [2.254, 10.058, 19.904], [2.18, 7.661, 16.348], [3.271, 0.436, 14.53], [9.678, 8.472, 19.392], [2.654, 3.779, 15.953], [7.449, 4.748, 18.092], [9.395, 4.883, 15.317], [0.632, 8.005, 18.882], [4.166, 3.791, 15.306], [7.777, 7.242, 16.315], [4.268, 4.101, 13.809], [0.871, 5.44, 17.688], [9.624, 3.128, 11.988], [4.82, 0.395, 14.188], [4.068, 4.895, 18.036], [5.678, 9.82, 15.364], [5.546, 1.877, 14.488], [7.94, 3.42, 12.156], [0.922, 6.504, 16.228], [10.111, 7.395, 16.218], [1.456, 3.867, 14.938], [0.951, 2.86, 13.946], [6.992, 2.036, 11.789], [7.705, 3.727, 13.757]]}, "run_times": ["melt and quench of 2 cells with the learned potential PET-MAD, 64 runs (166 atoms): 1,975 to 5,824 s each on 4 vCPUs (AMD EPYC, Intel Xeon).", "r²SCAN relaxation, 127 runs (166 atoms): 112 to 1,187 s each on 16 vCPUs (AMD EPYC, Intel Xeon).", "HSE06 single point, 4 runs (166 atoms): 580 to 856 s each on 16 vCPUs (AMD EPYC, Intel Xeon)."]}